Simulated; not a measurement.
{"formula": "Nd5Ga3", "space_group": "I4/mcm", "property": "plasma frequency and Fermi velocity", "method": {"name": "r²SCAN", "program": "Our DFT code and BoltzTraP2 26.3.1", "known_error": "In our tests on 28 metals, its plasma frequencies missed the measured ones by 13% in the median and were mostly too high, most of all in the magnets Fe and FeSn, at 1.7 and 2.6 times the measured."}, "notes": ["BoltzTraP2 interpolated the bands from 851 irreducible k-points. The sums over the Fermi surface are at 300 K, without spin–orbit coupling. The plasma frequency is Drude's, unscreened. All electrons are taken to have one mean free path λ, which isn't calculated. Correlations that make electrons heavier are left out.", "These are the figures of the magnetic order that is given, and can change much with that order.", "The remaining notes are on the crystal's structure and ground state.", "Nd is calculated as trivalent, with its 4f electrons held in the core, so their moment and levels are left out. Its PAW file is pslibrary's, regenerated with an added f projector that was set by agreement with VASP."], "caution": "The crystal's structure or ground state is in some doubt; see the notes after the results.", "values": {"plasma_frequency_eV": 1.79, "rms_fermi_velocity_1e5_m_per_s": 1.78, "resistivity_times_mean_free_path_1e-16_ohm_m2": 32.1, "lowest_plasma_frequency_eV": 1.25, "highest_plasma_frequency_eV": 2.0, "resistivity_times_mean_free_path_along_best_axis_1e-16_ohm_m2": 26.4, "resistivity_times_mean_free_path_along_worst_axis_1e-16_ohm_m2": 56.0, "spin_polarisation_of_current_percent": -7}, "structure": {"cell": {"a": 7.877, "c": 14.591}, "sites": [["Nd", "4c", 0, 0, 0], ["Nd", "16l", 0.1747, 0.6747, 0.1486], ["Ga", "4a", 0, 0, 0.25], ["Ga", "8h", 0.3839, 0.8839, 0]], "relaxed_in": "r²SCAN", "starting_structure": "a calculated one from the Materials Project"}, "ground_state": {"method": "r²SCAN", "program": "our DFT code", "energy_above_hull_meV_per_atom": 14, "magnetic_order_without_4f_moments": "ferromagnetic", "kind_of_order_is_decided_in_this_method": false}, "notes_on_the_results": {"notes": ["The plasma frequency is 2.00 eV in the ab plane and 1.25 along c, with a root mean square of 1.79.", "The resistivity times λ is 26.4 × 10⁻¹⁶ Ω m² in the ab plane and 56.0 along c, with a harmonic mean of 32.1.", "The mean plasma frequency is 1.22 eV for the majority spin and 1.31 eV for the minority spin, which add in squares. In these sums the two spins have 0.61 and 0.48 states per eV and atom, with root-mean-square velocities of 1.62 and 1.96 × 10⁵ m/s. With one relaxation time, the current's spin polarisation is 7%, in favour of the minority spin.", "The remaining notes are on the crystal's structure and ground state.", "The crystal lies 14 meV per atom above another structure of this formula, one built by analogy with a form of Pr₅Ga₃, in space group P4/ncc.", "The magnetic order is undecided, since the lowest states are too close to rank with confidence. DFT often gives a metal weak moments, outside its 4f shells, that the real one lacks, so this one's may not be real."]}, "run_times": {"this_property": ["Our DFT code, r²SCAN single point with band energies, 10 runs (16 atoms, 200 k-points, spin-polarised): from 84 s (bands at 27 k-points) to 3.0 min (bands at 320 k-points) on 16 vCPUs (AMD EPYC), summing to 22 min.", "BoltzTraP2, band interpolation and Boltzmann transport, 5 runs (16 atoms, 23 bands): from 5 s (27 irreducible k-points) to 13 s (851 irreducible k-points) on 4 vCPUs (AMD EPYC), summing to 34 s.", "Together these used 5.8 vCPU-hours."]}}